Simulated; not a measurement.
{"formula": "MnNb2O6", "space_group": "Pbcn", "property": "relaxed structure and ground state", "method": {"name": "RPBE", "program": "dft", "in_general": "The crystal is relaxed with density functional theory in a plane-wave PAW code, using RPBE, a GGA functional, with spin. DFT starts from a learned potential's guess (PET-MAD or PET-OMat) where that lies near the starting structure, and from the starting structure too where the guess goes far. A few collinear magnetic orders are tried wherever a moment survives, and the relaxation keeps the starting symmetry unless such an order lowers it. All this is at 0 K, for perfectly ordered crystals, without zero-point energy, spin–orbit coupling, a Hubbard U or long-range dispersion forces."}, "structure": {"cell": {"a": 14.612, "b": 5.926, "c": 5.136}, "sites": [["Mn", "4c", 0, 0.1769, 0.25], ["Nb", "8d", 0.1621, 0.3195, 0.7611], ["O", "8d", 0.081, 0.123, 0.9079], ["O", "8d", 0.0993, 0.3988, 0.4422], ["O", "8d", 0.2453, 0.3683, 0.0897]], "relaxed_in": "RPBE", "starting_structure": "a measured one from the Crystallography Open Database", "before_relaxation": {"space_group": "Pbcn", "cell": {"a": 14.424, "b": 5.761, "c": 5.084}, "sites": [["Mn", "4c", 0, 0.1903, 0.25], ["Nb", "8d", 0.1616, 0.3206, 0.7478], ["O", "8d", 0.0846, 0.1178, 0.9014], ["O", "8d", 0.0973, 0.3976, 0.4363], ["O", "8d", 0.2445, 0.3752, 0.0819]]}}, "values": {"volume_Å3_per_atom": 12.35, "density_g_per_cm3": 5.03, "formation_energy_eV_per_atom": -2.291, "band_gap_eV": 1.87, "least_direct_gap_eV": 1.9, "magnetic_order": "antiferromagnetic", "net_spin_moment_μB_per_formula_unit": 0.0, "largest_atomic_spin_moment_μB": 4.09}, "measured": ["Measured at an unlisted temperature: a = 14.424 Å, b = 5.761 Å and c = 5.084 Å (Weitzel, Zeitschrift für Kristallographie 144, 238, 1976; COD 8103682). The relaxed volume is 5.3% larger. In the measured cell, the relaxed fractional coordinates put every atom within 0.08 Å of its measured place."], "notes_on_the_results": {"notes": ["Relaxed MnNb₂O₆: space group Pbcn, 36 atoms in the primitive cell, 12.35 Å³ per atom, 5.03 g/cm³", "Neighbours: Mn has 6 O (2 at 2.14, 2 at 2.19 and 2 at 2.28 Å) [MnO₆ octahedron, angles 78 to 106°]. Nb has 6 O (5 at 1.82 to 2.12 and 1 at 2.38 Å) [NbO₆ octahedron, uneven bonds, angles 75 to 106°]. O1 has 1 Nb at 1.82 Å and 2 Mn at 2.14 and 2.28 Å. O2 has 2 Nb at 1.94 and 2.12 Å and 1 Mn at 2.19 Å. O3 has 3 Nb (1 at 1.96, 1 at 2.10 and 1 at 2.38 Å, the nearest two 133° apart). The shortest Mn–Mn distance is 3.31 Å, Nb–Nb 3.34 Å and Mn–Nb 3.55 Å.", "Formation energy: −2.291 eV per atom, from α-Mn (space group I-43m, taken as ferrimagnetic, unlike the real metal), bcc Nb (space group Im-3m) and O₂ molecules.", "Magnetism: antiferromagnetic, with no net moment. Spins are opposed in all of the Mn–Mn pairs at 3.31 Å and in all at 4.61 Å. The spins form alternating (101) layers, 2.4 Å apart. The moments within atomic spheres, whose radii are about 0.4 of each atom's shortest bond and so grow with it, are Mn ±4.09 μB.", "This is the lowest state found from 11 collinear starts. On the structure relaxed from parallel spins, rougher runs with fewer k-points give the states these energies in meV per Mn, by the share of Mn–Mn pairs that are opposed: this order (all at 3.31 Å, all at 4.61 Å, none at 5.93 Å and none at 7.79 Å), −8.2; all at 3.31 Å, all at 4.61 Å, none at 5.93 Å and half at 7.79 Å, −8.1; all at 3.31 Å, all at 4.61 Å, none at 5.93 Å and all at 7.79 Å, −7.7; all at 3.31 Å, none at 4.61 Å, all at 5.93 Å and half at 7.79 Å, −7.0; parallel, 0. With the full k-points, and relaxed only where that promised a gain, this state lies 8.2 meV per Mn below parallel spins. This order promised next to none, so its structure is the one to which the parallel start relaxed. The list leaves out further states, from −6.7 up.", "Band gap (RPBE): 1.87 eV, indirect, from the zone-boundary point k = (0.5, 0, 0.5) to a point near k = (0.33, 0, 0). The least direct gap is 1.90 eV, at a point near k = (0, 0, 0.41). Here k is in the reciprocal axes of the conventional cell."]}, "run_times": {"this_calculation": ["The learned potential PET-OMat, first guess at the structure, which DFT may not use (36 atoms): 9 s on 4 vCPUs (AMD EPYC).", "RPBE single point, 8 runs (36 atoms, spin-polarised): from 16 s (24 k-points, light settings) to 38 s (18 k-points, light settings) on 4 vCPUs, summing to 3.6 min.", "RPBE single point, 8 runs (spin-polarised): from 18 s (72 atoms, 8 k-points, light settings) to 58 s (36 atoms, 100 k-points) on 16 vCPUs, summing to 4.4 min.", "RPBE relaxation (36 atoms, 24 k-points, spin-polarised, 7 steps): 26 s on 16 vCPUs (Intel Xeon).", "RPBE single point with band energies, 3 runs (36 atoms, 100 k-points, spin-polarised): from 60 s (bands at 48 k-points) to 96 s (bands at 16 k-points) on 16 vCPUs, summing to 3.8 min.", "Together these used 2.6 vCPU-hours."]}}